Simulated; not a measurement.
{"title": "Cl• breaking the Si–Si dimer bond of (*Si)₂(*SiF)SiF, on Si(100)-(2×1), with one F on each dimer atom", "sort": "a radical's attack on a dimer bond", "process": "chemical etching, by neutral molecules or atoms in a vacuum, with no ions, light or solvent", "equation": "(*Si)₂(*SiF)SiF + Cl(g) → (*Si)₂SiClF + *SiF•", "notation": "A star marks an atom that is bound to the rest of the solid, a dot a dangling bond, and (g) one molecule or atom in the gas.", "surface": "Si(100)-(2×1), with one F on each dimer atom.", "molecules": ["Cl, chlorine atom"], "series": [{"series": "A radical breaks one of a surface atom's bonds (the surface: Si(100)-(2×1), with one F on each dimer atom; the site: 1; the bond: to *SiF (a dimer bond); the atom's end groups: F; the atom's bonds to the solid: 3; the atom that the radical attacks: the reacting one)", "what_changes": "the etchant", "here": "Cl"}, {"series": "A radical breaks one of a surface atom's bonds (the etchant: Cl; the atom's end groups: F; the atom's bonds to the solid: 3; the atom that the radical attacks: the reacting one; the kind of bond: one to the solid)", "what_changes": "the surface and its site", "here": "Si(100)-(2×1), with one F on each dimer atom; site 1; (*Si)₂(*SiF)SiF; bond to *SiF (a dimer bond)"}, {"series": "A radical breaks one of a surface atom's bonds (the etchant: Cl; the surface: Si(100)-(2×1), with one F on each dimer atom; the site: 1; the atom's end groups at first: F; the atom that the radical attacks: the reacting one; the kind of bond: one to the solid; the earlier steps' gas: F₂)", "what_changes": "the number of earlier steps on that atom", "here": "0, (*Si)₂(*SiF)SiF, bond to *SiF (a dimer bond)"}], "method": {"slab": "The slab was cut from the bulk crystal, with 7 atomic layers and an H-capped back. The lowest 2 layers and their H are held. For this record DFT relaxed all but the 32 held atoms of the slab's 80 (Si₅₆H₁₆F₈), in a periodic cell of 10.87 by 10.87 Å at 90° (1.18 nm²) that is 25 Å high.", "dft": "Plane-wave PAW DFT, with a cutoff of 570 eV (around which the plane waves fade out), a 2×2 mesh of k-points shifted from Γ by 0.5 and 0.5 of a step, Gaussian smearing of 0.01 eV and a dipole correction. Each gas is one molecule in a box, at the same cutoff. Structures were converged on r²SCAN+rVV10's own forces, to 0.03 eV/Å unless a doubt says otherwise, by our optimiser, in which a learned potential only chooses the next point. Each energy is then a single point with a search for lower electronic states, magnetic ones included. The values in HSE06-D3(BJ), rev-vdW-DF2 and RPBE are such single points on r²SCAN+rVV10's structures, and not those methods' own minima or saddles. RPBE has no dispersion term, so can put a state that dispersion binds, as it does a large adsorbed molecule, far too high.", "search": "Paths were searched with the potential PET-MAD (PET-MAD-S 1.6, learned from r²SCAN without spin), with D3(BJ) added. From 1 choice of reacting atoms it relaxed 96 poses with the bonds half made, tried to climb from 3 of them to saddles, and drove the bonds from 10 other starts, and found 7 paths, repeats included. The lowest paths, if any, were then tried in DFT. A lower path, or another reaction altogether, may exist. Any barrier between the gas and the path's start wasn't searched for in DFT. Beside those counts, a second search from 22 new starts, with another learned potential, offered DFT one further path. Paths that begin after some other reaction were refused. The lowest product was also sought by a second search, from new starts. Products with no other broken bond were also sought from every side of the bond. The searches for paths gave DFT none of this step. In a further try DFT led the etchant to the bond along 5 open lines, which PET-MAD had helped to choose. On a line, one of the etchant's atoms was held near points 0.2 Å apart while the rest relaxed roughly, and was then let go. Saddles were sought freely from the humps of any line that ended as asked. Of 5 starts, none gave the step's new bonds with no other change, and 5 took the etchant to another atom or bond. DFT then repeated 3 refused starts, from this try or the earlier searches, with the same step at any atom that is equivalent by symmetry now counting. The path that is given came from that try. The etchant bound at such an equivalent atom, and the structures up to there were moved to the named one by that symmetry.", "clusters": "A value “on a cluster” is the slab's in HSE06-D3(BJ), plus the named method's less HSE06-D3(BJ)'s on H12ClF2Si9, which is cut from each structure around the reacting atoms, with H on its 12 cut bonds. A gas is its own cluster. Those runs are the DFT code's, all-electron and scalar-relativistic, with the functionals in x2c-TZVPPall with added diffuse functions, and with no counterpoise correction. CCSD(T) is on restricted Hartree–Fock orbitals, with a frozen core and frozen natural orbitals, in x2c-TZVPPall, and MP2 adds the step to x2c-QZVPPall with diffuse functions, without extrapolating. Whatever the cluster leaves out, such as most of a molecule's binding by dispersion, stays the hybrid's. As a test of the cut, the change from r²SCAN+rVV10 to HSE06-D3(BJ) in the reaction energy differs by 0.00 eV between cluster and slab, or 0% of that value.", "zero_point_terms": "They are harmonic, from the vibrations of 9 atoms at and around the reacting bonds, with all the others held.", "warnings": "The optimiser's points go through the program's interface for dynamics, which can warn of a trajectory's energy whenever the search jumps to an unrelated structure. A real change of electronic state at a given structure shows against its single point, and is then listed as a doubt."}, "known_errors": ["For five abstractions of H from silanes and germane by H or Br atoms in the gas, whose measured activation energies are 0.03 to 0.22 eV, r²SCAN+rVV10 and HSE06-D3(BJ) gave no barrier, and CCSD(T) on r²SCAN+rVV10's paths was 67% too low, so all missed our mark. The highest step of one atom's removal didn't predict the measured activation energies of eight whole etches of Si and SiO₂, and missed our mark. Three of those, all by halogens or their atoms, had a stage for which no path to a stable product was found, and the other five were off by 0.8 eV on average (about 80%).", "In a random 44 steps with a whole barrier, a harder search from another seed moved that by a mean 0.04 eV (3%), and lowered no highest saddle by over 0.05 eV, but in two it found only a barrier 0.3 or 0.5 eV (5 or 48%) higher. Of eight with a partial or stray path, it lowered one by 1.05 eV (75% of those barriers' mean). Of 11 with no barrier, it gave a saddle in one. ", "Energies are electronic ones, extrapolated to no smearing, with no zero-point, thermal or entropy terms and no spin–orbit coupling. They hold for this slab and coverage, and the slab's size wasn't varied for this case."], "doubts": ["Semilocal DFT spreads an unpaired electron too widely, which usually lowers a radical's barriers, and can remove them.", "Spin–orbit coupling is left out. It lowers a free halogen atom more than a bound one, so energies from the gas are too low, slightly for Cl and most for I."], "reacting_bonds": {"mechanism_searched": "The radical binds to the reacting Si atom, and the bond parts. An attack on the bond's other atom is another step.", "site_and_mechanism": "directly", "bonds_to_form": ["Si49–Cl81"], "bonds_to_break": ["Si49–Si52"]}, "outcome": "No barrier was found along this path. DFT followed it to the reacted state. It starts 0.10 eV below the reactants apart, with the gas's nearest atom 3.3 Å from one of the surface's. The etchant was led along one line towards an equivalent of the atom that took it, and was let go once it had come close to an atom of the surface. From any point to a later one the energy rose by no more than 0.01 eV. A free etchant may well be drawn to another atom first.", "values": [{"quantity": "barrier from the path's start to its end", "definition": "No saddle was found, in r²SCAN+rVV10. The other methods didn't test that.", "eV": {"r²SCAN+rVV10": 0.0}}, {"quantity": "reaction energy", "definition": "The energy of the path's end less that of the reactants apart. It's negative where the step releases energy. The product is the minimum in which this path ends, and may not be the lowest.", "eV": {"r²SCAN+rVV10": -2.31, "CCSD(T) on a cluster": -2.05, "HSE06-D3(BJ)": -2.23, "rev-vdW-DF2": -2.22, "RPBE": -1.69, "ωB97M-V on a cluster": -2.21}, "agreement": "The slab's 3 methods with dispersion agree on the sign, and span 0.09 eV, or 4% of r²SCAN+rVV10's value. RPBE, without dispersion, has the same sign as r²SCAN+rVV10.", "zero_point_term_to_add_eV": {"r²SCAN+rVV10": 0.03}}], "notes": ["A separate search over sites and conformers found no product of this equation alone that lies more than 0.05 eV below this path's."], "states": {"about": "All of these are r²SCAN+rVV10's, unless a key names another method. An atom's number is its place in the cell, and a bonded neighbour is any atom within about 1.3 times the sum of the covalent radii, which at a saddle can be a mere contact. Energies count from the surface before the step, with any arriving gas far away. Bader's charges are left out where their basins were doubtful, and on a slab with covalent bonds between like atoms, where their signs can mislead. Löwdin's are on another scale, and are too positive by the electrons that their orbitals miss, as their mean shows. Atoms' moments are Hirshfeld's. A slab's gap and edges are those of the whole thin slab at its k-points, surface states and underside included, so they aren't the material's own. Those points omit Γ, so they can overstate even the slab's gap, and serve only to compare states. The dipole is the whole cell's, and is positive where its positive end is on top.", "in_order": [{"state": "the surface before the step", "is": "a minimum", "lengths_Å": {"Si49–Si52": 2.42}, "bonded_neighbours_Å": {"Si49": "F73 1.60, Si48 2.35, Si41 2.35, Si52 2.42", "Si52": "F76 1.60, Si43 2.35, Si44 2.35, Si49 2.42"}, "loewdin_charges_e": {"Si49": 0.69, "Si52": 0.69, "mean of all atoms": 0.04}, "gap_eV": {"r²SCAN+rVV10": 1.42, "HSE06-D3(BJ)": 1.88}, "band_edges_from_the_vacuum_eV": {"r²SCAN+rVV10": {"highest_filled": -6.74, "lowest_empty": -5.32}, "HSE06-D3(BJ)": {"highest_filled": -7.12, "lowest_empty": -5.24}}, "dipole_e_Å": -1.01}, {"state": "the arriving gas", "is": "an atom of Cl", "bonded_neighbours_Å": {"Cl81": "none"}, "loewdin_charges_e": {"Cl81": 0.01, "mean of all atoms": 0.01}, "moments_muB": {"molecule": 1.0, "Cl81": 1.0}}, {"state": "the path's start", "is": "no minimum, but the outer end of the line along which the etchant was led", "energy_eV": -0.1, "lengths_Å": {"Si49–Cl81": 4.51, "Si49–Si52": 2.42}}, {"state": "the path's end", "is": "a minimum", "energy_eV": -2.31, "lengths_Å": {"Si49–Cl81": 2.06, "Si49–Si52": 3.6}, "bonded_neighbours_Å": {"Si49": "F73 1.61, Cl81 2.06, Si41 2.35, Si48 2.35", "Si52": "F76 1.60, Si43 2.32, Si44 2.32", "Cl81": "Si49 2.06"}, "loewdin_charges_e": {"Si49": 0.94, "Si52": 0.68, "Cl81": -0.17, "mean of all atoms": 0.04}, "moments_muB": {"cell": 1.0, "Si52": 0.48}, "gap_eV": {"r²SCAN+rVV10": 1.04, "HSE06-D3(BJ)": 1.43}, "dipole_e_Å": -0.91}]}, "structures": {"about": "Positions in Å of the reacting groups and the atoms that hold them, with the vacuum along +z. The minima and saddles are r²SCAN+rVV10's. The slab is periodic in its plane, so two bonded atoms may be printed a cell apart.", "the path's start": "Si41 4.13 6.74 13.73; Si43 4.02 1.41 13.73; Si44 6.74 4.13 13.73; Si48 1.42 4.02 13.73; Si49 3.22 4.93 14.93; Si52 4.93 3.22 14.93; F73 2.83 5.32 16.43; F76 5.32 2.83 16.43; Cl81 3.74 3.72 19.24", "the path's end": "Si41 4.14 6.76 13.73; Si43 4.01 1.36 13.71; Si44 6.79 4.14 13.71; Si48 1.39 4.01 13.73; Si49 2.63 5.53 15.03; Si52 5.17 2.98 14.91; F73 1.53 6.63 15.47; F76 5.67 2.48 16.34; Cl81 3.34 4.82 16.83"}, "run_times": ["search for the step's paths with the learned potential PET-MAD and D3(BJ), 2 runs (81 atoms): 318 to 1,042 s each on 16 vCPUs (AMD EPYC).", "starts for a second search with the learned potential PET-MAD and D3(BJ), 2 runs (81 atoms): 105 to 165 s each on 8 vCPUs (AMD EPYC, Intel Xeon).", "searches for saddles and their ends with a learned potential, and not DFT, 2 runs (81 atoms): 45 to 93 s each on one shared H100.", "single points on a second search's paths with the learned potential PET-MAD and D3(BJ) (81 atoms): 36 s on 4 vCPUs (Intel Xeon).", "r²SCAN+rVV10 relaxation, with the learned potential PET-MAD choosing the steps, 14 runs (80 to 81 atoms): 30 to 1,715 s each on 16 vCPUs (AMD EPYC, Intel Xeon).", "r²SCAN+rVV10 single point, with a search for lower electronic states, 20 runs (80 to 81 atoms): 48 to 1,433 s each on 16 vCPUs (AMD EPYC, Intel Xeon).", "r²SCAN+rVV10 relaxation of a molecule in the DFT code, with the learned potential PET-MAD choosing the steps (1 atoms): 77 s on 8 vCPUs (AMD EPYC).", "r²SCAN+rVV10 single point of a molecule in the DFT code, with a search for lower electronic states (1 atoms): 131 s on 8 vCPUs (AMD EPYC).", "r²SCAN+rVV10 search for saddles and their ends in the DFT code, with the learned potential PET-MAD choosing the steps, 3 runs (81 atoms): 1,690 to 14,421 s each on 16 vCPUs (Intel Xeon).", "search for the lowest product with the learned potential PET-MAD and D3(BJ) (81 atoms): 213 s on 16 vCPUs (AMD EPYC).", "rev-vdW-DF2 single point of a molecule in the DFT code, with a search for lower electronic states (1 atoms): 84 s on 8 vCPUs (AMD EPYC).", "RPBE single point of a molecule in the DFT code, with a search for lower electronic states (1 atoms): 26 s on 8 vCPUs (AMD EPYC).", "HSE06-D3(BJ) single point of a molecule in the DFT code, with a search for lower electronic states (1 atoms): 34 s on 8 vCPUs (AMD EPYC).", "rev-vdW-DF2 single point, with a search for lower electronic states, 4 runs (80 to 81 atoms): 40 to 159 s each on 16 vCPUs (AMD EPYC, Intel Xeon, Intel Xeon 6975P-C).", "RPBE single point, with a search for lower electronic states, 4 runs (80 to 81 atoms): 32 to 127 s each on 16 vCPUs (AMD EPYC, Intel Xeon).", "HSE06-D3(BJ) single point, with a search for lower electronic states (80 atoms): 18 s on one H200.", "HSE06-D3(BJ) single point, with a search for lower electronic states, 3 runs (81 atoms): 15 to 19 s each on one H100.", "r²SCAN+rVV10 force constants by finite differences in the DFT code, 5 runs (80 to 81 atoms): 242 to 1,782 s each on 16 vCPUs (AMD EPYC, AMD EPYC 9755, Intel Xeon).", "r²SCAN+rVV10 force constants by finite differences in the DFT code (1 atoms): 99 s on 8 vCPUs (AMD EPYC).", "single points of a molecule or a capped cluster in HSE06-D3(BJ), ωB97M-V, r²SCAN+rVV10, in a triple-zeta basis, in the DFT code, 5 runs (1 to 26 atoms): 4 to 159 s each on 8 vCPUs (AMD EPYC, Intel Xeon).", "CCSD(T) of a molecule or a capped cluster in a triple-zeta basis, with MP2 in a quadruple-zeta one, in the DFT code, 4 runs (23 to 26 atoms): 179 to 634 s each on 32 vCPUs (AMD EPYC, Intel Xeon).", "CCSD(T) of a molecule or a capped cluster in a triple-zeta basis, with MP2 in a quadruple-zeta one, in the DFT code (1 atoms): 3 s on 8 vCPUs (AMD EPYC).", "search for open lines to the bond with the learned potential PET-MAD and D3(BJ) (81 atoms): 861 s on 16 vCPUs (AMD EPYC).", "r²SCAN+rVV10 search for a direct attack in the DFT code, with the learned potential PET-MAD choosing the steps, 8 runs (81 atoms): 1,155 to 4,579 s each on 16 vCPUs (AMD EPYC, Intel Xeon).", "first guesses at the step's saddles with the learned potential PET-MAD and D3(BJ) (81 atoms): 263 s on 16 vCPUs (AMD EPYC).", "relaxations with a learned potential, and not DFT (81 atoms): 33 s on one shared H100.", "checks of the proposed structures with the learned potential PET-MAD and D3(BJ) (81 atoms): 40 s on 8 vCPUs (Intel Xeon).", "search for an intact product with the learned potential PET-MAD and D3(BJ) (81 atoms): 307 s on 16 vCPUs (AMD EPYC)."]}